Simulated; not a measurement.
{"title": "PF₃ breaking its P–F bond, on bare GaSb(110)", "sort": "an etchant's dissociation", "process": "chemical etching, by neutral molecules or atoms in a vacuum, with no ions, light or solvent", "equation": "the surface + PF₃(g) → F (on 1 Ga) + PF₂ (on 1 Sb)", "notation": "A star marks an atom that is bound to the rest of the solid, a dot a dangling bond, and (g) one molecule or atom in the gas.", "surface": "bare GaSb(110).", "molecules": ["PF₃, phosphorus trifluoride"], "series": [{"series": "A molecule breaks one of its bonds on a bare surface (the surface: bare GaSb(110))", "what_changes": "the etchant", "here": "PF₃"}, {"series": "A molecule breaks one of its bonds on a bare surface (the etchant: PF₃)", "what_changes": "the surface and its site", "here": "bare GaSb(110)"}], "method": {"slab": "The slab was cut from the bulk crystal, with 5 atomic layers and a bare, relaxed back. The lowest 2 are held. For this record DFT relaxed all but the 24 held atoms of the slab's 60 (Ga₃₀Sb₃₀), in a periodic cell of 12.95 by 12.21 Å at 90° (1.58 nm²) that is 25 Å high. The cell's sides and the held atoms' places were set beforehand, with our DFT code, another plane-wave PAW code.", "dft": "Plane-wave PAW DFT in VASP 6.6.1, with a cutoff of 500 eV, a 2×2 mesh of k-points shifted from Γ by 0.5 and 0.5 of a step, Gaussian smearing of 0.01 eV and a dipole correction. Each gas is one molecule in a box, at the same cutoff. The PAW datasets are VASP's F_GW_new, Ga_d, P_h and Sb_GW, whose projectors are applied in real space on slabs. Structures were converged on r²SCAN+rVV10's own forces, to 0.03 eV/Å unless a doubt says otherwise, by our optimiser, in which a learned potential only chooses the next point. Each energy is then a single point from a fresh start, with its total moment held at a whole number. Where a closed shell on a slab had orbitals that polarise easily, or a narrow gap, a start with opposed moments was tried too, and a triplet if that won, if the gap was narrow or, in r²SCAN+rVV10, if one atom had filled and empty levels close together. A molecule with a small gap was tried at other total moments. Other methods began from r²SCAN+rVV10's moments, and on a slab kept an open shell's total. The lowest state is given, and that search can miss a lower one. The values in HSE06-D3(BJ), rev-vdW-DF2 and RPBE are such single points on r²SCAN+rVV10's structures, and not those methods' own minima or saddles. RPBE has no dispersion term, so can put a state that dispersion binds, as it does a large adsorbed molecule, far too high. Short launches in RPBE start each run, seed its spins, and print the charges of r²SCAN+rVV10's orbitals, which they then hold still. Their energies and forces, of which VASP can warn, aren't used. HSE06's exact exchange is on VASP's coarser grid (PRECFOCK = Fast), which by an estimate puts about 1% of such cases off by 0.02 to 0.05 eV, or over 10% of a small value.", "search": "Paths were searched with the potential PET-MAD (PET-MAD-S 1.6, learned from r²SCAN without spin), with D3(BJ) added. From 3 choices of reacting atoms it relaxed 111 poses with the bonds half made, tried to climb from 17 of them to saddles, and drove the bonds from 10 other starts, and found 22 paths, repeats included. The choices were of these sorts: with only F drawn to Ga; with F drawn to Ga and P to Sb; with F drawn to Ga and P to Ga. 7 of the lowest paths were then tried in DFT. The record gives one that runs downhill from the gas if there is one, and otherwise the lowest, preferring those without side reactions. Each saddle has a negative curvature in DFT, and was followed down on both sides. A lower path, or another reaction altogether, may exist. Any barrier between the gas and the path's start wasn't searched for in DFT. Beside those counts, a second search from 37 new starts, with another learned potential, offered DFT two further paths. The lowest product was also sought by a second search, from new starts.", "zero_point_terms": "They are harmonic, from the vibrations of 8 atoms at and around the reacting bonds, with all the others held. DFT's are from central differences of 0.03 Å, which soften the turning of an X–H, so that a free H₂'s or HF's reads up to about 200i cm⁻¹. "}, "known_errors": ["This sort of step hasn't been checked against measurements. Where 17 saddles from the same search were set against experiments, mostly for small molecules on silicon and metals, r²SCAN+rVV10's energy from the gas was off by 0.38 eV on average (70% of their mean size), and too low in 16. These checks, and any counts of repeated searches, are from calculations in our DFT code, another code. The quickest 26 of 28 steps that were searched afresh in both codes had the same sort of outcome, though in one a search found only a part of the path. Their r²SCAN+rVV10 barriers and other energies differed by a mean 0.018 eV (under 2%), and by at most 0.05 eV but for two reaction energies (0.13 and 0.28 eV), whose searches probably found different products. The other 2 weren't compared.", "In a random 44 steps with a whole barrier, a harder search from another seed moved that by a mean 0.04 eV (3%), and lowered no highest saddle by over 0.05 eV, but in two it found only a barrier 0.3 or 0.5 eV (5 or 48%) higher. Of eight with a partial or stray path, it lowered one by 1.05 eV (75% of those barriers' mean). Of 11 with no barrier, it gave a saddle in one. ", "Energies are electronic ones, extrapolated to no smearing, with no zero-point, thermal or entropy terms and no spin–orbit coupling. They hold for this slab and coverage, and the slab's size wasn't varied for this case.", "The usual search tries only some starts, at nearby pairs of sites, so for a dissociation it can miss a much easier route, such as an attack from another side or by a farther atom."], "doubts": ["Some of these results are doubtful; see the notes after them."], "reacting_bonds": {"mechanism_searched": "One P–F bond parts. The halves were drawn towards open atoms of the surface, but are free to end anywhere, or to part further.", "site_and_mechanism": "with only F drawn to Ga", "bonds_to_break": ["F62–P61"], "pairs_that_the_search_drew_together": ["Ga49–F62"]}, "outcome": "One saddle was found on the path. The lowest product found with no other bond of the gas parted is another form of F (on 1 Ga) + PF₂ (on 1 Sb).", "values": [{"quantity": "barrier", "definition": "The energy of the saddle less that of the path's start.", "eV": {"r²SCAN+rVV10": 0.77, "HSE06-D3(BJ)": 0.81, "rev-vdW-DF2": 0.57, "RPBE": 0.72}, "agreement": "The slab's 3 methods with dispersion span 0.24 eV, or 31% of r²SCAN+rVV10's value.", "zero_point_term_to_add_eV": {"r²SCAN+rVV10": -0.04}}, {"quantity": "saddle's energy from the gas", "definition": "The energy of the saddle less that of the reactants apart. It's negative where the saddle lies below the gas's level.", "eV": {"r²SCAN+rVV10": 0.24, "HSE06-D3(BJ)": 0.24, "rev-vdW-DF2": 0.24, "RPBE": 0.88}, "agreement": "The slab's 3 methods with dispersion agree on the sign, and span 0.00 eV, or 0% of r²SCAN+rVV10's value. RPBE, without dispersion, has the same sign as r²SCAN+rVV10.", "zero_point_term_to_add_eV": {"r²SCAN+rVV10": -0.01}}, {"quantity": "reverse barrier", "definition": "The energy of the saddle less that of the path's end.", "eV": {"r²SCAN+rVV10": 0.2, "HSE06-D3(BJ)": 0.2, "rev-vdW-DF2": 0.22, "RPBE": 0.31}, "agreement": "The slab's 3 methods with dispersion span 0.02 eV, or 10% of r²SCAN+rVV10's value.", "zero_point_term_to_add_eV": {"r²SCAN+rVV10": 0.0}}, {"quantity": "largest rise", "definition": "Each method's own largest rise from one state to a later one, between the reactants and the products, among the states that it calculated. In r²SCAN+rVV10 it's from the path's start to the saddle.", "eV": {"r²SCAN+rVV10": 0.77, "HSE06-D3(BJ)": 0.81, "rev-vdW-DF2": 0.57, "RPBE": 0.88}, "agreement": "The slab's 3 methods with dispersion span 0.24 eV, or 31% of r²SCAN+rVV10's value.", "zero_point_term_to_add_eV": {"r²SCAN+rVV10": -0.04}}, {"quantity": "adsorption energy", "definition": "The energy of the path's start less that of the reactants apart. It's negative where the gas binds, before it reacts. Only places near the reacting sites were searched.", "eV": {"r²SCAN+rVV10": -0.52, "HSE06-D3(BJ)": -0.57, "rev-vdW-DF2": -0.32, "RPBE": 0.16}, "agreement": "The slab's 3 methods with dispersion agree on the sign, and span 0.25 eV, or 48% of r²SCAN+rVV10's value. RPBE, without dispersion, has the opposite sign to r²SCAN+rVV10.", "zero_point_term_to_add_eV": {"r²SCAN+rVV10": 0.03}}, {"quantity": "reaction energy", "definition": "The energy of the path's end less that of the reactants apart. It's negative where the step releases energy. The product is the minimum in which this path ends, and may not be the lowest.", "eV": {"r²SCAN+rVV10": 0.05, "HSE06-D3(BJ)": 0.04, "rev-vdW-DF2": 0.02, "RPBE": 0.56}, "agreement": "The slab's 3 methods with dispersion agree on the sign, and span 0.03 eV. RPBE, without dispersion, has the same sign as r²SCAN+rVV10.", "zero_point_term_to_add_eV": {"r²SCAN+rVV10": -0.01}}, {"quantity": "reaction energy to the lowest product found", "definition": "The energy of the same bond's splitting, to the lowest product of a separate search over sites and conformers, which a learned potential proposed and DFT relaxed. No path to that product was calculated. This case's series take this value. Its route or site: with F drawn to Ga and P to Sb. In it Ga49 is bonded to F62, Sb59, Sb43 and Sb55; Sb55 is bonded to P61, Ga51, Ga40 and Ga49; P61 is bonded to F63, F64 and Sb55; F62 is bonded to Ga49.", "eV": {"r²SCAN+rVV10": -0.14, "HSE06-D3(BJ)": -0.22, "rev-vdW-DF2": -0.14, "RPBE": 0.37}, "agreement": "The slab's 3 methods with dispersion agree on the sign, and span 0.08 eV, or 57% of r²SCAN+rVV10's value. RPBE, without dispersion, has the opposite sign to r²SCAN+rVV10."}], "rate_constants": {"about": "log₁₀ of rates in s⁻¹ over one saddle at one site, by harmonic transition-state theory. Each takes its method's energies, and r²SCAN+rVV10's quantum vibrations of the atoms that the zero-point terms cover, with those under 50 cm⁻¹ raised to that. The spread is that of the methods with dispersion. It isn't the whole error, since tunnelling, other paths, anharmonic motion and the other atoms' entropy are left out. None is given where a barrier is too low for the theory, or from a molecule that the method binds by under 3kT. They haven't been checked against measurements, and aren't rates of growth or etching.", "tables": [{"of": "From the gas over the saddle. It's for a free site and an ideal gas at 1 Torr, and holds while adsorbed molecules mostly desorb again. None is given where they would mostly fill the site. ", "rates": [{"celsius": 25, "log10_per_second": {"r²SCAN+rVV10": -3.6, "HSE06-D3(BJ)": -3.5, "rev-vdW-DF2": -3.6, "RPBE": -14.3}, "spread_in_decades": 0.1}, {"celsius": 250, "log10_per_second": {"r²SCAN+rVV10": -1.5, "HSE06-D3(BJ)": -1.5, "rev-vdW-DF2": -1.5, "RPBE": -7.6}, "spread_in_decades": 0.0}, {"celsius": 600, "log10_per_second": {"r²SCAN+rVV10": -0.2, "HSE06-D3(BJ)": -0.2, "rev-vdW-DF2": -0.2, "RPBE": -3.8}, "spread_in_decades": 0.0}]}, {"of": "From the path's start over the saddle. The molecule can desorb instead, so this doesn't rank gases by how readily they react. ", "rates": [{"celsius": 25, "log10_per_second": {"r²SCAN+rVV10": -0.4, "HSE06-D3(BJ)": -1.1, "rev-vdW-DF2": 3.0, "RPBE": null}, "spread_in_decades": 4.1}, {"celsius": 250, "log10_per_second": {"r²SCAN+rVV10": 5.0, "HSE06-D3(BJ)": 4.6, "rev-vdW-DF2": 6.9, "RPBE": null}, "spread_in_decades": 2.3}, {"celsius": 600, "log10_per_second": {"r²SCAN+rVV10": 7.8, "HSE06-D3(BJ)": 7.6, "rev-vdW-DF2": 9.0, "RPBE": null}, "spread_in_decades": 1.4}]}, {"of": "Backwards from the path's end over the saddle.", "rates": [{"celsius": 25, "log10_per_second": {"r²SCAN+rVV10": 8.5, "HSE06-D3(BJ)": 8.6, "rev-vdW-DF2": 8.1, "RPBE": 6.6}, "spread_in_decades": 0.5}, {"celsius": 250, "log10_per_second": {"r²SCAN+rVV10": 10.0, "HSE06-D3(BJ)": 10.0, "rev-vdW-DF2": 9.7, "RPBE": 8.9}, "spread_in_decades": 0.3}, {"celsius": 600, "log10_per_second": {"r²SCAN+rVV10": 10.8, "HSE06-D3(BJ)": 10.8, "rev-vdW-DF2": 10.6, "RPBE": 10.1}, "spread_in_decades": 0.2}]}]}, "notes": ["The first search's path had its top at +0.24 eV from the reactants apart in r²SCAN+rVV10, and a saddle at which none of the step's bonds was clearly changing. So the search was repeated from another seed. That gave a path whose saddles and end reach +0.24 eV, and whose end, which may be no minimum or may have reacted further, lies at +0.05 eV. It was less sound or not clearly better, so this record gives the first. The first's end lies at +0.05 eV."], "states": {"about": "All of these are r²SCAN+rVV10's, unless a key names another method. An atom's number is its place in the cell, and a bonded neighbour is any atom within about 1.3 times the sum of the covalent radii, which at a saddle can be a mere contact. Energies count from the surface before the step, with any arriving gas far away. An imaginary wavenumber is from DFT's curvature along a direction that the optimiser's model gave, so its size is roughly a lower limit. A slab's gap and edges are those of the whole thin slab at its k-points, surface states and underside included, so they aren't the material's own. Those points omit Γ, so they can overstate even the slab's gap, and serve only to compare states. Where a molecule has no bound empty level, its LUMO is a state of its box. The dipole is the whole cell's, and is positive where its positive end is on top. Bader's charges are from VASP's smooth valence density, in basins that critic2 found, and in tests lay up to 0.23 e from those of our DFT code (about 6% of Si's, and 10% of H's). ", "in_order": [{"state": "the surface before the step", "is": "a minimum", "bonded_neighbours_Å": {"Ga49": "Sb43 2.62, Sb59 2.63, Sb55 2.63"}, "bader_charges_e": {"Ga49": 0.32}, "gap_eV": {"r²SCAN+rVV10": 1.33, "HSE06-D3(BJ)": 1.67}, "band_edges_from_the_vacuum_eV": {"r²SCAN+rVV10": {"highest_filled": -5.12, "lowest_empty": -3.79}, "HSE06-D3(BJ)": {"highest_filled": -5.24, "lowest_empty": -3.57}}, "dipole_e_Å": 0.0}, {"state": "the arriving gas", "is": "a molecule of PF₃", "lengths_Å": {"F62–P61": 1.57}, "bonded_neighbours_Å": {"P61": "F62 1.57, F63 1.57, F64 1.57", "F62": "P61 1.57"}, "bader_charges_e": {"P61": 2.4, "F62": -0.8}, "homo_lumo_gap_eV": {"r²SCAN+rVV10": 7.1, "HSE06-D3(BJ)": 8.04}}, {"state": "the path's start", "is": "a minimum", "energy_eV": -0.52, "lengths_Å": {"F62–P61": 1.55, "Ga49–F62": 3.34}, "bonded_neighbours_Å": {"Ga49": "P61 2.52, Sb43 2.63, Sb55 2.66, Sb59 2.67", "P61": "F63 1.55, F64 1.55, F62 1.55, Ga49 2.52", "F62": "P61 1.55"}, "bader_charges_e": {"Ga49": 0.34, "P61": 2.38, "F62": -0.8, "sum over the atoms from the gas": -0.02}, "gap_eV": {"r²SCAN+rVV10": 1.34, "HSE06-D3(BJ)": 1.66}, "dipole_e_Å": 0.08, "other_bonds_since_the_reactants": "Ga49–P61 formed"}, {"state": "the saddle", "is": "a saddle", "energy_eV": 0.24, "lengths_Å": {"F62–P61": 2.6, "Ga49–F62": 1.83}, "bonded_neighbours_Å": {"Ga49": "F62 1.83, Sb55 2.66, Sb59 2.66, Sb43 2.71", "P61": "F64 1.58, F63 1.59, Sb60 2.61", "F62": "Ga49 1.83"}, "bader_charges_e": {"Ga49": 0.76, "P61": 1.66, "F62": -0.75, "sum over the atoms from the gas": -0.71}, "gap_eV": {"r²SCAN+rVV10": 1.27, "HSE06-D3(BJ)": 1.6}, "dipole_e_Å": -0.22, "other_bonds_since_the_reactants": "Sb60–P61 formed"}, {"state": "the path's end", "is": "a minimum", "energy_eV": 0.05, "lengths_Å": {"F62–P61": 2.74, "Ga49–F62": 1.84}, "bonded_neighbours_Å": {"Ga49": "F62 1.84, Sb43 2.64, Sb59 2.67, Sb55 2.69", "P61": "F63 1.59, F64 1.60, Sb60 2.65", "F62": "Ga49 1.84"}, "bader_charges_e": {"Ga49": 0.76, "P61": 1.62, "F62": -0.77, "sum over the atoms from the gas": -0.78}, "gap_eV": {"r²SCAN+rVV10": 1.26, "HSE06-D3(BJ)": 1.61}, "dipole_e_Å": -0.11, "other_bonds_since_the_reactants": "Sb60–P61 formed"}]}, "structures": {"about": "Positions in Å of the reacting groups and the atoms that hold them, with the vacuum along +z. The minima and saddles are r²SCAN+rVV10's. The slab is periodic in its plane, so two bonded atoms may be printed a cell apart.", "the path's start": "Sb43 4.31 1.49 12.75; Ga49 4.31 3.40 14.56; Sb55 6.49 4.81 15.18; Sb59 2.14 4.82 15.18; Sb60 2.16 -1.36 15.18; P61 4.23 2.30 16.82; F62 4.29 3.41 17.90; F63 2.96 1.55 17.31; F64 5.33 1.36 17.39", "the saddle": "Sb43 4.32 1.59 12.88; Ga49 4.32 3.37 14.92; Sb55 6.50 4.86 15.21; Sb59 2.14 4.87 15.22; Sb60 2.13 -1.71 14.80; P61 3.02 0.16 16.39; F62 4.33 2.40 16.47; F63 1.86 1.23 16.18; F64 2.55 -0.32 17.83", "the path's end": "Sb43 4.34 1.57 12.72; Ga49 4.24 3.16 14.84; Sb55 6.40 4.71 15.25; Sb59 2.16 4.78 15.23; Sb60 2.22 -1.55 14.80; P61 2.16 0.04 16.92; F62 4.08 1.80 16.07; F63 1.30 1.21 16.28; F64 0.93 -0.72 17.60"}, "notes_on_the_results": {"doubts": ["At the saddle none of the step's own bonds is clearly forming or breaking: each is either well beyond a bond's length or little changed by the unstable mode, in which F64 moves most. So it's either a very loose saddle or that of another motion on the way, such as a group's turning. Values that rest on it are this path's, and a better path may lie lower."]}, "run_times": ["search for the step's paths with the learned potential PET-MAD and D3(BJ), 2 runs (64 atoms): 1,000 to 1,659 s each on 16 vCPUs (AMD EPYC).", "starts for a second search with the learned potential PET-MAD and D3(BJ), 2 runs (64 atoms): 111 to 178 s each on 8 vCPUs (AMD EPYC, Intel Xeon).", "searches for saddles and their ends with a learned potential, and not DFT, 2 runs (64 atoms): 111 to 124 s each on one shared H100.", "single points on a second search's paths with the learned potential PET-MAD and D3(BJ), 2 runs (64 atoms): 37 to 38 s each on 4 vCPUs (Intel Xeon).", "r²SCAN+rVV10 relaxation in VASP, with the learned potential PET-MAD choosing the steps, 11 runs (60 to 64 atoms): 627 to 2,928 s each on 32 vCPUs (AMD EPYC, Intel Xeon).", "r²SCAN+rVV10 single point in VASP, after a rough start in RPBE, 17 runs (60 to 64 atoms): 1,154 to 2,668 s each on 32 vCPUs (AMD EPYC, Intel Xeon).", "r²SCAN+rVV10 relaxation of a molecule in VASP, with the learned potential PET-MAD choosing the steps (4 atoms): 199 s on 8 vCPUs (Intel Xeon).", "r²SCAN+rVV10 single point of a molecule in VASP, after a rough start in RPBE (4 atoms): 167 s on 8 vCPUs (AMD EPYC).", "r²SCAN+rVV10 search for saddles and their ends in VASP, with the learned potential PET-MAD choosing the steps, 2 runs (64 atoms): 33,093 to 38,796 s each on 32 vCPUs (AMD EPYC).", "search for the lowest product with the learned potential PET-MAD and D3(BJ) (64 atoms): 137 s on 16 vCPUs (Intel Xeon).", "first guesses at the step's saddles with the learned potential PET-MAD and D3(BJ) (64 atoms): 123 s on 16 vCPUs (Intel Xeon).", "relaxations with a learned potential, and not DFT (64 atoms): 39 s on one shared H100.", "checks of the proposed structures with the learned potential PET-MAD and D3(BJ) (64 atoms): 12 s on 8 vCPUs (Intel Xeon).", "rev-vdW-DF2 single point in VASP, after a rough start in RPBE, 8 runs (60 to 64 atoms): 802 to 1,523 s each on 32 vCPUs (AMD EPYC, Intel Xeon).", "RPBE single point in VASP, after a rough start in RPBE, 8 runs (60 to 64 atoms): 640 to 728 s each on 32 vCPUs (AMD EPYC, Intel Xeon).", "HSE06-D3(BJ) single point in VASP, after a rough start in RPBE, 8 runs (60 to 64 atoms): 2,830 to 12,596 s each on 32 vCPUs (AMD EPYC, Intel Xeon).", "rev-vdW-DF2 single point of a molecule in VASP, after a rough start in RPBE (4 atoms): 34 s on 8 vCPUs (AMD EPYC).", "RPBE single point of a molecule in VASP, after a rough start in RPBE (4 atoms): 20 s on 8 vCPUs (AMD EPYC).", "HSE06-D3(BJ) single point of a molecule in VASP, after a rough start in RPBE (4 atoms): 28 s on 8 vCPUs (AMD EPYC).", "r²SCAN+rVV10 force constants by finite differences in VASP, 7 runs (60 to 64 atoms): 3,605 to 14,263 s each on 32 vCPUs (AMD EPYC, Intel Xeon).", "r²SCAN+rVV10 force constants by finite differences in VASP (4 atoms): 601 s on 8 vCPUs (AMD EPYC)."]}